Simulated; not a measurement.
{"subject": "Diffusion of one Cu adatom at a B step (with a triangular microfacet) of Rh(111)", "series": ["Adatoms at a B step (with a triangular microfacet) of Rh(111), in which the adatom changes", "Cu adatoms at a B step (with a triangular microfacet) of metals' close-packed faces, in which the substrate's metal changes"], "substrate": "The cell has Rh₉₆ and one adatom, in 10.69 × 12.54 Å at 90°, and is 24.7 Å high. It was cut from the fcc crystal (a = 3.780 Å in PBEsol), with close-packed rows along x, and its lowest 48 atoms are held. The slab is the vicinal (3 3 2) face, whose straight steps have no kinks and lie only five or six rows apart. The clean slab was relaxed in each semilocal method, also from one random shake, which found nothing lower by over 0.02 eV. No other reconstruction was tried, whatever the real face does.", "method": {"PBEsol": "Plane-wave PAW in the DFT code, with a cutoff of 420 eV (the middle of a smooth one), 3 × 3 k-points centred on Γ, Gaussian smearing of 0.15 eV extrapolated to zero, and a dipole correction. Sites and saddles were run without spin, unless a test of each found a lower magnetic state. Each site and saddle is converged to 0.03 eV/Å on DFT's own forces, and each saddle's DFT curvature along its path is negative or nearly zero, unless a doubt says otherwise. Forces had an SCF tolerance of 1e-6 eV an atom, which is looser than the default. Each energy had the default, and the program's search for lower electronic states. In a magnetic slab that search keeps the order of the slab's moments.", "r²SCAN+rVV10": "Converged in the same way at its own lattice constant (+0.2%), with a cutoff of 450 eV. Its points began at PBEsol's, and it had no search of its own for other sites or paths.", "RPBE": "Converged in the same way at its own lattice constant (+1.9%), with a cutoff of 420 eV. Its points began at PBEsol's, and it had no search of its own for other sites or paths.", "search": "The learned potential PET-MAD-S v1.6.0 and then PET-OMAD-S v1.0.0, corrected to this case's 34 PBEsol points, proposed the structures. From 19 unlike places it found 7 sites and traced 4 paths between sites, and 3 exchanges with one surface atom, of which DFT followed the lowest if it came within about 0.6 eV of the hops. Every energy here is DFT's, but which sites a saddle joins, and the stability of each point in other directions, rest on that corrected potential.", "left_out": "The energies have no zero-point or thermal part, and no spin–orbit coupling. The cell is neutral, and the surface has no defects but those named."}, "known_errors": ["Against 5 measured barriers along steps, r²SCAN+rVV10's median error is 35% (0.27 eV), and against 10 measured Ehrlich–Schwoebel barriers it is 0.15 eV (120% of their mean size), with 0.68 eV the worst. PBEsol's are 39% and 136%, and RPBE's 30% and 98%. Always guessing the median measured value would err by 18% and 0.05 eV (44%), so both miss our marks. It was noticed afterwards that one measured descent probably counts from a trap at the step's brink. Counted so, r²SCAN+rVV10's median error falls to 0.10 eV (85%), which still misses. Real steps have kinks, at which descent can be easier. On flat faces, mostly of metals, r²SCAN+rVV10's barriers have a median error of 26% against 87 measurements, which misses our mark of 20%.", "Against 26 measured adsorption energies of metal atoms, nearly all on metals, r²SCAN+rVV10's median error is 26% (0.53 eV; always guessing the measured median gives 15%), and it binds too strongly in 21. That misses our mark of 10%.", "A harder search from other starts, begun on another potential, was made for 7 random cases of this sort (1 slower one had not ended, and may do worse). It changed none of 27 barriers by over 0.03 eV, and 1 more had a value in only one of the searches. Rearranged structures are only met by chance, and it met one over 0.1 eV below the usual search's lowest in none of those cases.", "In 4 random cases at steps, one more layer with a finer k-mesh and more vacuum changed barriers by a mean of 0.02 eV (4% of their mean size) and at most 0.05 eV, and adsorption energies by a mean of 0.01 eV (1% or less of their mean size) and at most 0.01 eV. It changed one case's Ehrlich–Schwoebel barriers by more, from +0.09 to -0.06 eV by a hop, and from -0.07 to -0.16 by exchange. Wider terraces weren't tried. "], "meanings": "An adsorption energy is from the clean slab and the free atom, and is negative where the atom binds. The terrace's hop runs along the step, between the first and second rows behind the edge's own. A barrier for descending counts from the lowest site at the brink, or from the terrace's if the brink has none. An Ehrlich–Schwoebel barrier is the descent's saddle less that of the terrace's hop. In an exchange the adatom takes the place of an atom of the edge, and pushes it out to the step's foot. Exchange on the terrace and along the foot isn't covered, though on some (100) faces it is the terrace's easier move.", "doubts": ["Some of these results are doubtful; see the notes after them."], "energies_eV": {"barrier for hopping on the terrace": {"PBEsol": 0.131, "r²SCAN+rVV10": 0.125, "RPBE": 0.109}, "barrier for hopping along the step's foot": {"PBEsol": 0.515, "r²SCAN+rVV10": 0.483, "RPBE": 0.428}, "barrier for descending by a hop": {"PBEsol": 0.55, "r²SCAN+rVV10": 0.56, "RPBE": 0.434}, "Ehrlich–Schwoebel barrier, by a hop": {"PBEsol": 0.449, "r²SCAN+rVV10": 0.485, "RPBE": 0.346}, "barrier for descending by exchange": {"PBEsol": 0.703, "r²SCAN+rVV10": 0.59, "RPBE": 0.654}, "Ehrlich–Schwoebel barrier, by exchange": {"PBEsol": 0.601, "r²SCAN+rVV10": 0.514, "RPBE": 0.566}, "energy at the step's foot, from the terrace": {"PBEsol": -0.721, "r²SCAN+rVV10": -0.716, "RPBE": -0.533}, "adsorption energy at the step's foot": {"PBEsol": -4.121, "r²SCAN+rVV10": -4.146, "RPBE": -3.099}}, "agreement_between_methods": ["The barrier for hopping along the step's foot spans 0.087 eV among these 3 methods, or 18% of their mean size.", "The adsorption energy at the step's foot spans 1.047 eV among these 3 methods, or 28% of their mean size.", "Of descent by a hop and descent by exchange, descent by a hop is lower in PBEsol, r²SCAN+rVV10 and RPBE.", "They agree on the sign of each energy that more than one of them gives."], "rates_per_second": {"about": "At 25, 100, 250 and 400 °C, for crossing one copy of that saddle from the site that its barrier counts from, by transition-state theory with no tunnelling or recrossing. Every method takes PBEsol's prefactors, which treat the adatom alone, on a held slab, as a quantum harmonic oscillator. The prefactors haven't been checked against measurements, and an error of 0.1 eV in a barrier changes a rate 49-fold at 25 °C and 5.6-fold at 400 °C.", "hopping on the terrace": {"prefactor": "2.0e12, 2.0e12, 2.0e12, 2.0e12 (from vibrations of 2.6, 2.8 and 6.0 THz at the site, and 3.6 and 6.1 THz across the saddle)", "note": "The barrier is under 3 kT from 250 °C in PBEsol, r²SCAN+rVV10 and RPBE. The motion is then no longer by separate hops, and the rate is only a scale.", "PBEsol": "1.2e10, 3.4e10, 1.1e11, 2.1e11", "r²SCAN+rVV10": "1.5e10, 4.1e10, 1.2e11, 2.3e11", "RPBE": "2.9e10, 6.7e10, 1.8e11, 3.0e11", "fastest_over_slowest": "2.4, 2, 1.6, 1.5"}, "hopping along the step's foot": {"prefactor": "2.3e12, 2.3e12, 2.3e12, 2.3e12 (from vibrations of 2.7, 4.3 and 5.6 THz at the site, and 4.7 and 5.9 THz across the saddle)", "PBEsol": "4.6e3, 2.6e5, 2.6e7, 3.3e8", "r²SCAN+rVV10": "1.6e4, 7.0e5, 5.2e7, 5.7e8", "RPBE": "1.4e5, 3.9e6, 1.8e8, 1.5e9", "fastest_over_slowest": "30, 15, 6.9, 4.5"}, "descending by a hop": {"prefactor": "2.0e12, 2.0e12, 2.0e12, 2.0e12 (from vibrations of 2.5, 2.8 and 5.9 THz at the site, and 3.5 and 5.7 THz across the saddle)", "PBEsol": "1.0e3, 7.6e4, 1.0e7, 1.5e8", "r²SCAN+rVV10": "6.9e2, 5.5e4, 8.1e6, 1.3e8", "RPBE": "9.4e4, 2.8e6, 1.3e8, 1.1e9", "fastest_over_slowest": "1.3e2, 50, 16, 8.8"}, "descending by exchange": {"prefactor": "2.0e12, 2.0e12, 2.0e12, 2.0e12 (assumed to be that for hopping on the terrace, so these rates may be tenfold off or more)", "PBEsol": "2.6e0, 6.4e2, 3.4e5, 1.1e7", "r²SCAN+rVV10": "2.1e2, 2.1e4, 4.1e6, 7.6e7", "RPBE": "1.8e1, 2.9e3, 9.9e5, 2.5e7", "fastest_over_slowest": "81, 34, 12, 7"}}, "sites_and_saddles_in_PBEsol": {"terrace site": {"nearest_neighbours_A": "2 Rh at 2.46, 1 Rh at 2.48", "distance_beyond_the_edge's_row_A": -2.96, "height_over_the_edge's_row_A": 1.96, "most_displaced_atom_of_the_slab": "Rh, by 0.04 Å", "adatom's_Bader_charge_e": 0.18, "adatom's_Hirshfeld_moment_muB": 0.0, "change_in_the_work_function_eV": -0.29, "atoms_around_the_adatom_A": "Cu 0.00 0.00 0.00; Rh -1.37 1.06 -1.75; Rh 1.37 1.06 -1.75; Rh 0.00 -1.24 -2.14; Rh 0.00 3.25 -1.40; Rh 2.68 -1.21 -2.14; Rh -2.68 -1.21 -2.14"}, "saddle on the terrace": {"energy_over_the_terrace_site_eV": 0.131, "nearest_neighbours_A": "2 Rh at 2.40", "distance_beyond_the_edge's_row_A": -3.38, "height_over_the_edge's_row_A": 1.99, "most_displaced_atom_of_the_slab": "Rh, by 0.07 Å", "adatom's_Bader_charge_e": 0.18, "adatom's_Hirshfeld_moment_muB": 0.0, "change_in_the_work_function_eV": -0.29, "adatom's_rough_share_of_the_motion_along_the_path": 0.99, "atoms_around_the_adatom_A": "Cu 0.00 0.00 0.00; Rh 0.72 -0.83 -2.13; Rh -0.68 1.52 -1.73; Rh -1.97 -0.78 -2.06; Rh 2.01 1.45 -1.69; Rh 0.69 3.69 -1.36; Rh -0.65 -3.08 -2.49; Rh -3.33 1.47 -1.71; Rh 3.37 -0.78 -2.10; Rh -0.65 0.33 -4.09"}, "site at the brink": {"energy_over_the_terrace_site_eV": 0.029, "nearest_neighbours_A": "2 Rh at 2.46, 1 Rh at 2.49", "distance_beyond_the_edge's_row_A": -1.51, "height_over_the_edge's_row_A": 1.95, "most_displaced_atom_of_the_slab": "Rh, by 0.04 Å", "adatom's_Bader_charge_e": 0.16, "adatom's_Hirshfeld_moment_muB": 0.0, "change_in_the_work_function_eV": -0.27, "atoms_around_the_adatom_A": "Cu 0.00 0.00 0.00; Rh 1.37 -0.41 -2.00; Rh -1.37 -0.41 -2.00; Rh 0.00 1.86 -1.65; Rh 0.00 -2.64 -2.38; Rh 2.68 1.83 -1.65; Rh -2.68 1.83 -1.65; Rh 0.00 0.78 -3.98"}, "saddle of the descent by a hop": {"energy_over_the_terrace_site_eV": 0.58, "nearest_neighbours_A": "2 Rh at 2.40", "distance_beyond_the_edge's_row_A": 1.05, "height_over_the_edge's_row_A": 1.67, "most_displaced_atom_of_the_slab": "Rh, by 0.07 Å", "adatom's_Bader_charge_e": 0.13, "adatom's_Hirshfeld_moment_muB": 0.0, "change_in_the_work_function_eV": -0.23, "adatom's_rough_share_of_the_motion_along_the_path": 0.99, "atoms_around_the_adatom_A": "Cu 0.00 0.00 0.00; Rh -1.40 -0.73 -1.81; Rh 1.40 -0.73 -1.81; Rh 0.00 -2.94 -2.17; Rh 0.00 0.51 -3.67; Rh -4.02 -0.74 -1.83; Rh 4.02 -0.74 -1.83"}, "saddle of the descent by exchange": {"energy_over_the_terrace_site_eV": 0.732, "nearest_neighbours_A": "1 Rh at 2.37, 2 Rh at 2.45", "distance_beyond_the_edge's_row_A": -0.81, "height_over_the_edge's_row_A": 1.41, "most_displaced_atom_of_the_slab": "Rh, by 1.02 Å, with its neighbours 1 Cu at 2.37, 2 Rh at 2.47, 2 Rh at 2.74, 1 Rh at 2.91 Å", "adatom's_Bader_charge_e": 0.12, "adatom's_Hirshfeld_moment_muB": 0.0, "change_in_the_work_function_eV": -0.11, "adatom's_rough_share_of_the_motion_along_the_path": 0.29, "atoms_around_the_adatom_A": "Cu 0.00 0.00 0.00; Rh -0.01 2.06 -1.18; Rh 1.38 -1.23 -1.60; Rh -1.39 -1.23 -1.60; Rh 2.55 1.08 -1.24; Rh -2.56 1.08 -1.24; Rh 0.00 0.02 -3.49; Rh 0.00 -3.42 -1.98; Rh 1.38 2.30 -3.21; Rh -1.39 2.30 -3.21"}, "site at the step's foot": {"energy_over_the_terrace_site_eV": -0.721, "nearest_neighbours_A": "1 Rh at 2.46, 2 Rh at 2.58, 2 Rh at 2.61", "distance_beyond_the_edge's_row_A": 2.27, "height_over_the_edge's_row_A": -0.11, "most_displaced_atom_of_the_slab": "Rh, by 0.10 Å", "adatom's_Bader_charge_e": 0.16, "adatom's_Hirshfeld_moment_muB": 0.0, "change_in_the_work_function_eV": -0.04, "atoms_around_the_adatom_A": "Cu 0.00 0.00 0.00; Rh 0.00 -1.03 -2.23; Rh -1.34 1.28 -1.79; Rh 1.34 1.28 -1.79; Rh 1.34 -2.22 -0.27; Rh -1.34 -2.22 -0.27; Rh 2.68 -0.99 -2.15; Rh -2.68 -0.99 -2.15; Rh 0.00 3.54 -1.41"}, "saddle along the step's foot": {"energy_over_the_terrace_site_eV": -0.205, "nearest_neighbours_A": "1 Rh at 2.37, 1 Rh at 2.38, 2 Rh at 2.72", "distance_beyond_the_edge's_row_A": 2.25, "height_over_the_edge's_row_A": -0.05, "most_displaced_atom_of_the_slab": "Rh, by 0.14 Å", "adatom's_Bader_charge_e": 0.19, "adatom's_Hirshfeld_moment_muB": 0.0, "change_in_the_work_function_eV": -0.06, "adatom's_rough_share_of_the_motion_along_the_path": 0.97, "atoms_around_the_adatom_A": "Cu 0.00 0.00 0.00; Rh 0.00 1.38 -1.93; Rh 0.00 -2.37 -0.30; Rh 1.33 -0.96 -2.17; Rh -1.33 -0.96 -2.17; Rh -2.67 -2.24 -0.32; Rh 2.67 -2.24 -0.32; Rh -2.67 1.30 -1.87; Rh 2.67 1.30 -1.87; Rh -1.35 3.57 -1.48; Rh 1.35 3.57 -1.48"}}, "clean_surface": {"work_function_eV": {"PBEsol": 5.09, "r²SCAN+rVV10": 5.02, "RPBE": 4.78}, "largest_Hirshfeld_moment_of_an_atom_muB": {"PBEsol": 0.0, "r²SCAN+rVV10": 0.73, "RPBE": 0.0}}, "free_atom": {"moment_muB": {"PBEsol": 1.0, "r²SCAN+rVV10": 1.0, "RPBE": 1.0}}, "notes_on_the_results": {"doubts": ["The clean slab is magnetic in r²SCAN+rVV10 (up to 0.73 μB on an atom), but not in PBEsol and RPBE. That magnetism may be an error of the functional, which its values then carry."]}, "run_times": ["r²SCAN+rVV10 relaxation of a bulk metal in the DFT code (1 atoms): 9 s on 8 vCPUs (AMD EPYC).", "r²SCAN+rVV10 relaxation of a clean slab (96 atoms): 7,066 s on 16 vCPUs (AMD EPYC).", "PBEsol relaxation of a bulk metal in the DFT code (1 atoms): 8 s on 8 vCPUs (AMD EPYC).", "PBEsol relaxation of a clean slab, 2 runs (96 atoms): 196 to 647 s each on 16 vCPUs (AMD EPYC).", "search for sites and paths on the learned potential PET-MAD-S v1.6.0 (97 atoms): 301 s on 8 vCPUs (Intel Xeon).", "PBEsol single points that steer the search in the DFT code, 4 runs (97 atoms): 189 to 667 s each on 16 vCPUs (AMD EPYC, Intel Xeon).", "search for sites and paths on the learned potential PET-OMAD-S v1.0.0, corrected to the DFT points so far, 3 runs (97 atoms): 221 to 243 s each on 8 vCPUs (AMD EPYC, Intel Xeon).", "PBEsol points that settle a minimum, and its search for lower states, in the DFT code, 3 runs (97 atoms): 455 to 550 s each on 16 vCPUs (AMD EPYC).", "PBEsol points that settle a saddle, and its search for lower states, in the DFT code, 4 runs (97 atoms): 563 to 958 s each on 16 vCPUs (AMD EPYC).", "PBEsol single point of a clean slab, with the search for lower states, in the DFT code (96 atoms): 812 s on 16 vCPUs (AMD EPYC).", "PBEsol states of a free atom in the DFT code (1 atoms): 11 s on 8 vCPUs (AMD EPYC).", "PBEsol single points for the adatom's vibrations in the DFT code, 6 runs (97 atoms): 223 to 554 s each on 16 vCPUs (AMD EPYC, AMD EPYC 9755, Intel Xeon).", "r²SCAN+rVV10 single point of a clean slab, with the search for lower states, in the DFT code (96 atoms): 1,578 s on 16 vCPUs (AMD EPYC).", "r²SCAN+rVV10 states of a free atom in the DFT code (1 atoms): 31 s on 8 vCPUs (AMD EPYC).", "r²SCAN+rVV10 points that settle a minimum, and its search for lower states, in the DFT code, 3 runs (97 atoms): 589 to 1,741 s each on 32 vCPUs (AMD EPYC, Intel Xeon).", "r²SCAN+rVV10 points that settle a saddle, and its search for lower states, in the DFT code, 4 runs (97 atoms): 848 to 4,312 s each on 32 vCPUs (AMD EPYC, Intel Xeon).", "RPBE relaxation of a bulk metal in the DFT code (1 atoms): 8 s on 8 vCPUs (AMD EPYC).", "RPBE relaxation of a clean slab, 2 runs (96 atoms): 241 to 549 s each on 16 vCPUs (AMD EPYC).", "RPBE single point of a clean slab, with the search for lower states, in the DFT code (96 atoms): 771 s on 16 vCPUs (AMD EPYC).", "RPBE states of a free atom in the DFT code (1 atoms): 11 s on 8 vCPUs (AMD EPYC).", "RPBE points that settle a minimum, and its search for lower states, in the DFT code, 3 runs (97 atoms): 573 to 818 s each on 16 vCPUs (AMD EPYC, Intel Xeon).", "RPBE points that settle a saddle, and its search for lower states, in the DFT code, 4 runs (97 atoms): 636 to 1,053 s each on 16 vCPUs (AMD EPYC, Intel Xeon, Intel Xeon 6975P-C)."]}